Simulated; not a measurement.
{"formula": "Cr3CoN", "space_group": "Cmcm", "property": "Bader charges", "method": {"name": "r²SCAN, with Bader's analysis of the density", "program": "our DFT code", "known_error": "In our tests on over 100 crystals, our DFT code's and VASP's mean charges of an element differed by 0.01 e in the median, and by about 0.3 e at most, in perchlorates, where our DFT code's match a calculation with all the electrons."}, "notes": ["Sites are numbered by element in the order of the structure's list, and are given only where an element's atoms differ by 0.05 e or more.", "A Bader charge is not an oxidation state: in a salt it's usually smaller, and in an alloy it also counts how the atoms share the space.", "Our own script averages the atoms' charges, and gives any maximum of the density on a bond between two like atoms of a non-metal or metalloid to those atoms.", "Electrons between the atoms, as in an electride, count as an atom's unless the density has a maximum there.", "The remaining notes are on the crystal's structure and ground state.", "r²SCAN can give a metal moments that are too large, or that the real one lacks, and can choose the wrong order.", "r²SCAN puts the magnetic metals Cr, Fe and Co too low in energy beside many of their compounds, so this crystal's energy above the hull may be too high."], "caution": "The crystal's structure or ground state is in some doubt; see the notes after the results.", "values": {"mean_charges_e": {"Cr": 0.8, "Co": -0.8, "N": -1.61}, "charges_of_unlike_sites_e": {"Cr1": 0.76, "Cr2": 0.83}, "mean_basin_volumes_Å3": {"Cr": 10.5, "Co": 14.4, "N": 9.2}}, "structure": {"cell": {"a": 2.724, "b": 10.288, "c": 7.872}, "sites": [["Cr", "4c", 0, 0.0292, 0.25], ["Cr", "8f", 0, 0.361, 0.0343], ["Co", "4c", 0, 0.7482, 0.25], ["N", "4a", 0, 0, 0]], "relaxed_in": "r²SCAN", "starting_structure": "a calculated one from the Alexandria database"}, "ground_state": {"method": "r²SCAN", "program": "our DFT code", "energy_above_hull_meV_per_atom": 238, "magnetic_order": "antiferromagnetic"}, "notes_on_the_results": {"notes": ["The remaining notes are on the crystal's structure and ground state.", "Another structure of this formula, one built by analogy with a form of Cr₃IrN, in space group P-4m2, lies 20 meV per atom below the crystal.", "In its magnetic order, a distortion strains the crystal by up to 0.6% and shifts atoms by up to 0.05 Å, which is averaged out in the structure that is given."]}, "run_times": {"this_property": ["Our DFT code, r²SCAN single point with Bader charges (20 atoms, 384 k-points, spin-polarised): 98 s on 16 vCPUs (Intel Xeon)."]}}